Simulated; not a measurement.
{"formula": "VTe3", "space_group": "P2_1/m", "property": "electric field gradients and quadrupole couplings", "method": {"name": "r²SCAN+rVV10", "program": "dft", "known_error": "In our tests on 74 crystals, none a known magnet or with a U, 83 quadrupole couplings lay typically 10% from the measured ones, but small ones can be far off, and in four salts with nearly degenerate d orbitals Fe's Mössbauer splittings were mostly 1.6 to 3 times too large."}, "notes": ["The gradients are for atoms at rest. Vzz is the tensor's principal value of largest size. A coupling is the size of eQVzz/h, for the isotope's tabulated quadrupole moment Q (Stone, IAEA, INDC(NDS)-0833, 2021). A site's number counts its element's sites in the structure's order.", "Spin–orbit coupling is left out, which can move the gradients at and beside Te. In our tests it moved some heavy elements' by next to nothing, and Bi's in Bi₂Se₃ by over half.", "The gradients are those of the magnetic state, whose order, uneven filling of the orbitals or slight distortion can give a site a gradient or an asymmetry that the structure's symmetry forbids. Where it makes a site's atoms differ, the largest is given. An NQR line leaves out the hyperfine field of that order, which would split it.", "The remaining notes are on the crystal's structure and ground state.", "A non-collinear magnetic order, of which none was calculated, may be lower.", "r²SCAN+rVV10 can give a metal moments that are too large, or that the real one lacks, and can choose the wrong order."], "caution": "Some of these results are doubtful; see the notes after them.", "values": {"sites": {"V": {"Vzz_1e21_V_per_m2": -2.46, "asymmetry": 0.12, "Vzz_axis": "at 43° to its shortest bond (to Te)", "isotope": "51V", "quadrupole_coupling_size_MHz": 3.09, "highest_NQR_line_MHz": 0.661}, "Te1": {"Vzz_1e21_V_per_m2": 55.2, "asymmetry": 0.17}, "Te2": {"Vzz_1e21_V_per_m2": 50.5, "asymmetry": 0.4}, "Te3": {"Vzz_1e21_V_per_m2": -15.6, "asymmetry": 0.64}}}, "structure": {"cell": {"a": 6.096, "b": 3.679, "c": 10.143, "beta": 101.05}, "sites": [["V", "2e", 0.2575, 0.25, 0.3341], ["Te", "2e", 0.051, 0.25, 0.7972], ["Te", "2e", 0.6297, 0.25, 0.8517], ["Te", "2e", 0.707, 0.25, 0.4577]], "relaxed_in": "r²SCAN+rVV10", "starting_structure": "a calculated one from the Alexandria database"}, "ground_state": {"method": "r²SCAN+rVV10", "program": "dft", "energy_above_hull_meV_per_atom": 135, "magnetic_order": "antiferromagnetic"}, "notes_on_the_results": {"notes": ["By Löwdin's projections, V's d orbitals hold 3.91 electrons, and dxy + dx²−y² − (dxz + dyz)/2 − dz² is −0.04, with z along the axis of Vzz. These counts move charge from anions to cations, so they compare only between sites with like neighbours, and to about 0.03 electron. A positive imbalance makes Vzz more positive, but uneven p orbitals, which aren't counted, often outweigh it.", "At Te1, Te2 and Te3, a coarser mesh of k-points may change the gradient by up to a quarter, or by 0.04 × 10²¹ V/m² where it is small.", "The remaining notes are on the crystal's structure and ground state.", "Started from a learned potential's guess instead, DFT relaxes the crystal into another form, with space group P-1 and 28.48 Å³ per atom, which is 17 meV per atom lower.", "Another structure of this formula, one built by analogy with a form of CrTe₃, in space group P2_1/c, lies 78 meV per atom below the crystal.", "In its magnetic order, a distortion shifts atoms by up to 0.01 Å, which is averaged out in the structure that is given."]}, "run_times": {"this_property": ["r²SCAN+rVV10 single point with electric field gradients, 2 runs (16 atoms, spin-polarised): 81 s (224 k-points) and 2.2 min (450 k-points) on 16 vCPUs (AMD EPYC).", "r²SCAN+rVV10 single point (16 atoms, 240 k-points, spin-polarised): 98 s on 16 vCPUs (AMD EPYC).", "Together these used 83 vCPU-minutes."]}}